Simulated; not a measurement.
{"formula": "Cs2LiTiF6", "space_group": "C2/m", "property": "Bader charges", "method": {"name": "r²SCAN+U (U = 1.4 eV on Ti), with Bader's analysis of the density", "program": "our DFT code", "known_error": "In our tests on over 100 crystals, our DFT code's and VASP's mean charges of an element differed by 0.01 e in the median, and by about 0.3 e at most, in perchlorates, where our DFT code's match a calculation with all the electrons."}, "notes": ["A Bader charge is not an oxidation state: in a salt it's usually smaller, and in an alloy it also counts how the atoms share the space.", "Our own script averages the atoms' charges, and gives any maximum of the density on a bond between two like atoms of a non-metal or metalloid to those atoms.", "The remaining notes are on the crystal's structure and ground state.", "In our tests on five chlorides and bromides, the gap in r²SCAN with a U was up to 1.5 eV too narrow. We have tested no fluoride, whose gap may be several eV too narrow.", "r²SCAN+U can choose the wrong magnetic order, or give one to a crystal that really has none.", "A U can give moments to a compound with one d electron that really has none, as it does the metal SrVO₃, and VO₂, whose ions really pair.", "With a U, an order of the d orbitals can distort a crystal far more than it really does."], "caution": "The crystal's structure or ground state is in some doubt; see the notes after the results.", "structure": {"cell": {"a": 10.854, "b": 6.277, "c": 5.151, "beta": 91.26}, "sites": [["Cs", "4i", 0.3312, 0, 0.7818], ["Li", "2a", 0, 0, 0], ["Ti", "2c", 0, 0, 0.5], ["F", "4i", 0.1402, 0, 0.2535], ["F", "8j", 0.0694, 0.2162, 0.7364]], "relaxed_in": "r²SCAN+U (U = 1.4 eV on Ti)", "starting_structure": "a calculated one, made by putting other elements into a structure from the Materials Project or the Crystallography Open Database and relaxing it with the learned potential PET-OMat"}, "values": {"mean_charges_e": {"Cs": 0.93, "Li": 0.91, "Ti": 2.16, "F": -0.82}, "mean_basin_volumes_Å3": {"Cs": 34.5, "Li": 2.9, "Ti": 7.9, "F": 15.9}}, "ground_state": {"method": "r²SCAN+U", "program": "our DFT code", "energy_above_hull_meV_per_atom": 20, "magnetic_order": "ferromagnetic", "kind_of_order_is_decided_in_this_method": false}, "notes_on_the_results": {"notes": ["The remaining notes are on the crystal's structure and ground state.", "The crystal's relaxation began in space group P-3m1 with 10 atoms in the primitive cell, and didn't keep that symmetry.", "The magnetic order is undecided, since the lowest states are too close to rank with confidence."]}, "run_times": {"this_property": ["Our DFT code, r²SCAN+U single point with Bader charges (10 atoms, 216 k-points, spin-polarised): 18 s on 16 vCPUs (Intel Xeon)."]}}